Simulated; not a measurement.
{"formula": "Y2CuSn", "space_group": "P2_1/m", "property": "Bader charges", "method": {"name": "r²SCAN, with Bader's analysis of the density", "program": "our DFT code", "known_error": "In our tests on over 100 crystals, our DFT code's and VASP's mean charges of an element differed by 0.01 e in the median, and by about 0.3 e at most, in perchlorates, where our DFT code's match a calculation with all the electrons."}, "notes": ["A Bader charge is not an oxidation state: in a salt it's usually smaller, and in an alloy it also counts how the atoms share the space.", "Our own script averages the atoms' charges, and gives any maximum of the density on a bond between two like atoms of a non-metal or metalloid to those atoms.", "Electrons between the atoms, as in an electride, count as an atom's unless the density has a maximum there.", "The values leave out spin–orbit coupling.", "The remaining notes are on the crystal's structure and ground state.", "r²SCAN can give a metal moments that are too large, or that the real one lacks, and can choose the wrong order."], "structure": {"cell": {"a": 6.11, "b": 4.322, "c": 7.955, "beta": 109.47}, "sites": [["Y", "2e", 0.2028, 0.25, 0.4423], ["Y", "2e", 0.205, 0.25, 0.9065], ["Cu", "2e", 0.6421, 0.25, 0.2852], ["Sn", "2e", 0.652, 0.25, 0.7896]], "relaxed_in": "r²SCAN", "starting_structure": "a calculated one from the Alexandria database"}, "values": {"mean_charges_e": {"Y": 1.53, "Cu": -1.29, "Sn": -1.76}, "mean_basin_volumes_Å3": {"Y": 18.4, "Cu": 25.3, "Sn": 37.0}}, "ground_state": {"method": "r²SCAN", "program": "our DFT code", "energy_above_hull_meV_per_atom": 75, "magnetic_order": "ferromagnetic"}, "run_times": {"this_property": ["Our DFT code, r²SCAN single point with Bader charges (8 atoms, 480 k-points, spin-polarised): 61 s on 16 vCPUs (Intel Xeon)."]}}